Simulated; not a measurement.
{"formula": "Y6Mg23Zn", "space_group": "Fm-3m", "property": "relaxed structure and formation energy", "method": {"name": "r²SCAN", "program": "dft", "known_error": "On alloys and other crystals with few anions or none in our tests, it missed measured formation enthalpies by 0.05 eV per atom and volumes by 1.5% on average. Its competing phases and elements may have used any of our builds. Put on one zero, their energies agreed within 0.13 meV per atom in nine of ten, but about one magnetic run in fifty ended in another state."}, "notes": ["A learned potential took the relaxation's first steps, and DFT finished it. No distortion of lower symmetry was looked for, except any that an order of spins or orbitals brings, so the crystal may be unstable against one.", "The hull is built from a list of measured and predicted phases of these elements, in the same method. Most of those were relaxed by a learned potential and then loosely by DFT, which in a few left the potential's cell as it was.", "In our tests the cohesive energies of 22 transition metals missed by 0.4 eV per atom on average, and a compound carries its elements' errors in proportion.", "The states at the Fermi level are averaged over about 0.1 eV.", "A label such as Mg1 counts that element's sites, in the structure's order.", "The formation energy is relative to hcp Y (ferromagnetic in r²SCAN, unlike the real metal; the moments lower that metal by about 40 meV per Y atom), hcp Mg and hcp Zn.", "Our list of phases has no other structure of this formula, so none was compared."], "values": {"formation_energy_eV_per_atom": -0.096, "energy_above_hull_meV_per_atom": 6, "cohesive_energy_eV_per_atom": 2.28, "band_gap_eV": 0.0, "states_at_fermi_level_per_eV_per_atom": 0.62, "unenhanced_sommerfeld_coefficient_mJ_per_K2_per_mol_of_atoms": 1.46, "density_g_per_cm3": 2.62, "volume_Å3_per_atom": 24.44, "magnetic_order": "none", "dimensions_of_bonding": 3, "is_polar": false, "nearest_neighbours_Å": {"Y–Zn": 2.89, "Mg–Mg": 2.92}, "neighbours": {"Y": "1 Zn at 2.89 Å and 12 Mg (4 at 3.43, 4 at 3.53 and 4 at 3.64 Å)", "Mg1": "8 Mg at 3.01 Å [cube]", "Mg2": "8 Mg (4 at 2.92 and 4 at 3.13 Å) and 4 Y at 3.64 Å [icosahedron]", "Mg3": "10 Mg at 3.01 to 3.47 Å and 3 Y at 3.53 Å", "Mg4": "9 Mg (3 at 2.92, 3 at 3.16 and 3 at 3.32 Å) and 3 Y at 3.43 Å [icosahedron]", "Zn": "6 Y at 2.89 Å [octahedron]"}, "lowest_mixture_of_other_formulas": [{"formula": "Y2Mg7", "space_group": "Cmcm", "share_of_atoms": 0.75, "formation_energy_eV_per_atom": -0.092, "structure_is_by_analogy": true}, {"formula": "Y5Mg13Zn5", "space_group": "Cmcm", "share_of_atoms": 0.153, "formation_energy_eV_per_atom": -0.215, "structure_is_by_analogy": true}, {"formula": "Mg", "share_of_atoms": 0.097}], "energy_above_that_mixture_meV_per_atom": 6}, "structure": {"cell": {"a": 14.314}, "sites": [["Y", "24e", 0.2982, 0, 0], ["Mg", "4a", 0, 0, 0], ["Mg", "24d", 0, 0.25, 0.25], ["Mg", "32f", 0.1213, 0.1213, 0.1213], ["Mg", "32f", 0.332, 0.332, 0.332], ["Zn", "4b", 0.5, 0.5, 0.5]], "relaxed_in": "r²SCAN", "before_relaxation": {"source": "a guess, made by putting other elements into another crystal's structure, and relaxing or resizing it with learned potentials", "space_group": "Fm-3m", "cell": {"a": 14.304}, "sites": [["Y", "24e", 0.2965, 0, 0], ["Mg", "4a", 0, 0, 0], ["Mg", "24d", 0, 0.25, 0.25], ["Mg", "32f", 0.1199, 0.1199, 0.1199], ["Mg", "32f", 0.3307, 0.3307, 0.3307], ["Zn", "4b", 0.5, 0.5, 0.5]]}}, "notes_on_the_results": {"notes": ["The relaxed crystal is itself among the listed phases, one built by analogy with a form of Ce₆Mg₂₃Si.", "No moments survive from a start with parallel spins."]}, "run_times": {"relaxation_and_ground_state": ["The learned potential PET-MAD, first guess at the structure, which DFT may not use (30 atoms): 14 s on 4 vCPUs (Intel Xeon).", "r²SCAN single point, 2 runs (30 atoms): 10 s (4×4×4 k-mesh, light settings) and 80 s (16 k-points, spin-polarised) on 4 vCPUs.", "r²SCAN single point, 2 runs (30 atoms): 13 s (5×5×5 k-mesh) and 15 s (4×4×4 k-mesh, spin-polarised, light settings) on 16 vCPUs (Intel Xeon).", "r²SCAN relaxation (30 atoms, 4×4×4 k-mesh, 4 steps): 24 s on 16 vCPUs (Intel Xeon).", "r²SCAN single point with band energies (30 atoms, 4×4×4 k-mesh, bands at 32 k-points): 29 s on 16 vCPUs (Intel Xeon).", "Together these used 29 vCPU-minutes."]}}